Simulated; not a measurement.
{"formula": "YPt5Si", "space_group": "P4/mmm", "property": "electric field gradients and quadrupole couplings", "method": {"name": "r²SCAN", "program": "dft", "known_error": "These runs use's own PAW data, which differ from the ground state's."}, "notes": ["The gradients are for atoms at rest. Vzz is the tensor's principal value of largest size. A site's number counts its element's sites in the structure's order.", "Spin–orbit coupling is left out, which can move the gradients at and beside Pt. In our tests it moved some heavy elements' by next to nothing, and Bi's in Bi₂Se₃ by over half."], "caution": "Some of these results are doubtful; see the notes after them.", "values": {"sites": {"Y": {"Vzz_1e21_V_per_m2": -1.44, "asymmetry": 0.0}, "Pt1": {"Vzz_1e21_V_per_m2": -18.8, "asymmetry": 0.0, "Vzz_axis": "along c"}, "Pt2": {"Vzz_1e21_V_per_m2": -4.61, "asymmetry": 0.92, "Vzz_axis": "at right angles to c"}, "Si": {"Vzz_1e21_V_per_m2": 0.69, "asymmetry": 0.0}}}, "structure": {"cell": {"a": 4.009, "c": 7.171}, "sites": [["Y", "1a", 0, 0, 0], ["Pt", "1c", 0.5, 0.5, 0], ["Pt", "4i", 0, 0.5, 0.2994], ["Si", "1d", 0.5, 0.5, 0.5]], "relaxed_in": "r²SCAN", "starting_structure": "a calculated one from the Alexandria database"}, "ground_state": {"method": "r²SCAN", "program": "dft", "energy_above_hull_meV_per_atom": 0, "magnetic_order": "none"}, "notes_on_the_results": {"notes": ["By Löwdin's projections in the DFT code, Pt1's d orbitals hold 9.08 electrons, and dxy + dx²−y² − (dxz + dyz)/2 − dz² is +0.03, with z along the axis of Vzz; Pt2's d orbitals hold 9.02 electrons, and dxy + dx²−y² − (dxz + dyz)/2 − dz² is +0.13, with z along the axis of Vzz. These counts move charge from anions to cations, so they compare only between sites with like neighbours, and to about 0.03 electron. A positive imbalance makes Vzz more positive, but uneven p orbitals, which aren't counted, often outweigh it.", "The gradient at Pt1 and Pt2 is what is left of large parts that cancel.", "At Y and Si, a coarser mesh of k-points may change the gradient by up to a quarter, or by 0.04 × 10²¹ V/m² where it is small.", "We haven't compared a gradient at Pt1 and Pt2 with measurement, so the known error doesn't cover it.", "Where the asymmetry is near 1, Vzz's sign and axis say little."]}, "run_times": {"this_property": ["r²SCAN single point with electric field gradients (7 atoms, 3,200 k-points): 40 s on 4 vCPUs (Intel Xeon).", "r²SCAN single point with electric field gradients on a coarser k-mesh as a check (7 atoms, 1,536 k-points): 35 s on 4 vCPUs (Intel Xeon).", "r²SCAN single point (7 atoms, 720 k-points): 16 s on 4 vCPUs (AMD EPYC).", "Together these used 6.1 vCPU-minutes."]}}